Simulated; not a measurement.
{"subject": "γ-InSe with Cd on 6.25% of the In sites (1.1×10²¹ cm⁻³)", "series": ["Dopants on 6.25% of the In sites of γ-InSe (1.1×10²¹ cm⁻³)", "Cd on In in γ-InSe"], "host": {"name": "γ-InSe", "space_group": "R3m", "conventional_vectors_ang": {"a": [4.019, 0.0, 0.0], "b": [-2.01, 3.481, 0.0], "c": [0.0, 0.0, 25.252]}, "about": "Its lattice was relaxed beforehand in our DFT code, with r²SCAN+rVV10. It's the bulk layered crystal, and not a monolayer. Where the cell has several layers, only one holds a dopant.", "conduction_edge_at": "Z", "valence_edge_at": "Z"}, "cell": {"about": "One neutral dopant in a periodic cell with the undoped lattice, so the dopants form an ordered array, all of them substitutional, with no pairs, clusters or compensating defects. It doesn't show whether so much can be dissolved, or how much of it would be active in a real sample. In particular, one neutral dopant can't form a negative DX centre by taking another's electron.", "formula": "In15Se16Cd", "nearest_dopants_apart_ang": 8.0, "vectors_ang": [[-8.038, 0.0, 0.0], [-4.019, -6.961, 0.0], [0.0, -4.641, 16.835]]}, "structure": {"method": "r²SCAN+rVV10 in VASP 6.6.1 (our patched build), on a k-mesh of 4×4×4, shifted off Γ, with our own optimiser. PBEsol first relaxed 12 starts with no symmetry in a cell of 64 atoms: the dopant on each of the 2 distinct sites, and on the best one or two, with its neighbours moved out or in, with a bond broken in either of two ways, and shaken. r²SCAN+rVV10 then relaxed the lowest few there, each with the symmetry that it nearly had, and the best once more with no symmetry and a bond stretched. The lowest, and up to three others that might be lower at this concentration, were then relaxed in this cell. A form with less symmetry is taken only if it's lower by about 0.03 eV. In r²SCAN+rVV10, a dopant whose valence differs from the replaced atom's began with a moment, and unless one is given lost it, or was lower without it. A hybrid's own relaxation, which wasn't run, might trap a carrier that this leaves free.", "site": "In 3a, beside 3 Se and 1 In (in its layer's lower half, along z)", "point_group": "3m", "keeps_the_site's_symmetry": true, "dopant's_move_ang": 0.03, "bonds_ang": ["Se 2.636", "Se 2.636", "Se 2.636", "In 2.772"], "moment_bohr_magnetons": 0.36, "the_replaced_atom's_bonds_ang": ["Se 2.645", "Se 2.645", "Se 2.645", "In 2.787"], "atoms_near_the_dopant_ang": ["Cd 0.000 0.000 0.000", "Se 2.020 -1.166 -1.229", "Se 0.000 2.332 -1.229", "Se -2.020 -1.166 -1.229", "In 0.000 0.000 2.771"], "other_forms": [{"energy_over_it_eV": 0.01, "site": "In 3a, beside 3 Se and 1 In (in its layer's upper half, along z)", "point_group": "3m", "keeps_the_site's_symmetry": true, "dopant's_move_ang": 0.04, "bonds_ang": ["Se 2.637", "Se 2.637", "Se 2.637", "In 2.765"]}], "notes": ["Another site or form lies close, and the other methods might prefer it."]}, "lattice_strain": {"method": "r²SCAN+rVV10 in VASP 6.6.1 (our patched build): the doped cell's stress, less the undoped cell's and corrected for the plane waves' cutoff and the forces left on its atoms, over the host's stiffness. This is the strain that would free the cell, to first order, averaged over the dopant's orientations. It includes the free carriers' own effect. The bands below are at the undoped lattice, and the gap's further change is the undoped host's under this strain, in r²SCAN+rVV10.", "known_error": "Against measured lattices, for 17 dopants in Si, Ge, diamond, GaAs, GaSb and two oxides, the median error in the strain over the dopants' density was 0.25 Å³, or 9%, with every sign right, which passed our check. In those oxides, Nb's in SrTiO₃ was 1% too large, and Sn's in In₂O₃ 37% too small. It has no layered host.", "mean_linear_strain_percent": -0.265, "by_axis_percent": {"across c": 0.604, "along c": -2.004}, "linear_strain_over_the_dopants'_density_ang3": -2.5, "gap's_further_change_eV": -0.201}, "bands": {"method": "Each method is a self-consistent run in VASP 6.6.1 (our patched build) on the structure above, with a Gaussian smearing of 0.08 eV and no spin–orbit coupling. Our own script unfolds its orbitals by projecting them on the host's Bloch states. A doped cell's band edge is where most of the weight of the host's edge state has gone, so the dopant's own states may lie in the gap beyond it. Where the dopant splits degenerate states, an edge or valley is the mean of those that fold onto one k-point of the cell. Changes are from the same cell with no dopant, and an edge's own shift is against the mean potential at the cores of the host's atoms beyond the dopant's neighbours. A share on an atom is that of the weight within all the atoms' spheres. Carriers count as free where over half of their orbital (or 35%, if that gives a whole number of them) lies on the host's few states nearest the edge, or nearly all on its nearest dozen, and the edge itself holds some. Two filled orbitals that share one such state evenly count as one. The plane waves reach 330 eV, with the PAW files Cd_GW, In_d_GW and Se_GW. The undoped host's Fermi surface for that many carriers comes from fine k-meshes of its primitive cell, in the same method, at 0 K, and gives the rigid bands' values. The unfolded band's shift and slope at 4 pairs of k-points then give the values with the dopant, and those with the same carriers in a uniform background in its place. Those points lie away from the array's Bragg planes, on HSE06's surface for the nearest of 0.5, 1, 2 or 3 carriers in the cell. An ordered array also slows an orbital just by mixing in the host's states that it folds nearby, as a random alloy wouldn't. So the slope is divided by that which the same mixture of up to 14 of the nearest would have in the rigid bands. The Fermi level and the edges keep the array's repulsion between those states, except among nearly level ones, whose mean is taken. The optical mass is ne²/ε₀ωp², with ωp unscreened, so a measured plasma edge lies lower by about √ε∞. It has no enhancement by phonons. None of these functionals has the carriers' dynamical screening, which narrows a real doped crystal's gap, and only the hybrid has part of their exchange. The absorption edge is the lowest vertical transition that the carriers don't block, whether or not it's allowed, with no excitons or band tails. The band that holds no carriers is taken to shift as its edge does. The array folds host states near the valence edge onto each other, and the dopant's self-consistent potential mixes them. The scattering potential is the root-mean-square matrix element between those that first become nearly level, about 0.61 eV from the edge and 0.37 Å⁻¹ apart, times the cell's volume. Where a second band is nearly level at the same wavevector, the mean includes the element with it too, which may be zero by symmetry. In the Born approximation the rate of scattering between them goes as its square. It isn't a mobility, and says nothing of scattering between other states. It's left out where the dopant mixes them strongly with further levels.", "known_error": "The masses missed our check against measured plasma energies: for 10 pairs of host and dopant, HSE06's median error was 32%, and the meta-GGAs' 19 to 34%. In HSE06, Mo in In₂O₃ got no mass, and counts as a miss. P in Ge was within 1%, Sn in In₂O₃ about 10% too light, C in GaAs 45% too heavy, and Nb in SrTiO₃ 65% too light. Two labs' masses for Al in ZnO themselves differ by a factor of 1.8. The rise of the absorption edge, or of the Fermi level over the valence edge, missed our check: for 10 donors in oxides and GaN, HSE06's was always above the measured one, by a median of 0.24 eV, or 82%, and the meta-GGAs' by 0.23 to 0.29 eV. It had the right order in 39 of the 41 pairs of one lab's samples that differ by over 0.05 eV. The gap's narrowing by carriers missed our check: for Si in β-Ga₂O₃ and Zn in GaAs, HSE06 gave only about 12% of that inferred from measurements, and the meta-GGAs about 5%. In our tests on F in ZnO and Al in Si, a cutoff of 620 eV with finer grids moved the meta-GGAs' change of gap, Fermi level and mass by at most 1%. For Al in 54 atoms of Si, a finer k-mesh moved HSE06's by 3%, 1% and under 1%. The array's shape matters. For 147 dopants in two shapes of cell, scaled to one concentration, r²SCAN's change of gap differed by a median of 0.012 eV (28% of it), and for one in ten by over 0.04 eV, or more than its own size. Between two shapes of cell, for 120 donors and acceptors in r²SCAN, the dopant's effect on the Fermi level differed by a median of 0.006 eV (2% of its depth), and for one in ten by over 0.04 eV (9%). Its effect on the mass differed by under 4% of the mass for nine in ten. ", "HSE06, a screened hybrid": {"k_mesh": "3×3×3, through Γ", "spin": "It was started with a moment, and the array's moments are all parallel. An edge's level is the two spins' mean.", "outcome": "Each dopant gives 1 free hole to the host's valence band, or 1.1×10²¹ cm⁻³.", "moment_bohr_magnetons": {"in_the_dopant's_sphere": 0.04, "in_its_neighbours'": 0.23}, "undoped_gap_eV": 1.119, "gap_change_eV": -0.113, "conduction_edge": {"shift_eV": 0.097, "weight_kept_percent": 96, "on_the_dopant_percent": 1.1, "minority_spin_over_majority_eV": 0.023}, "valence_edge": {"shift_eV": 0.209, "weight_kept_percent": 93, "on_the_dopant_percent": 2.6, "minority_spin_over_majority_eV": 0.277}, "free_holes": {"undoped_in_a_uniform_background": {"gap_change_eV": -0.054, "fermi_level_below_the_valence_edge_eV": 0.509, "absorption_edge's_rise_eV": 0.877, "optical_mass_in_electron_masses": 0.615, "unscreened_plasma_energy_eV": 1.54}, "undoped_with_rigid_bands": {"fermi_level_below_the_valence_edge_eV": 0.481, "absorption_edge's_rise_eV": 0.902, "optical_mass_in_electron_masses": 0.639, "optical_mass_by_axis": {"across c": 1.3, "along c": 0.316}, "unscreened_plasma_energy_eV": 1.51, "states_at_the_fermi_level_per_eV_cm3": 3.9e+21}}, "scattering_potential_for_holes_eV_ang3": 190.0, "notes": ["We couldn't follow the unfolded band at the sampled k-points, where the dopant mixes strongly with it or another band crosses it, so it's given no Fermi level or mass."]}, "r²SCAN, a meta-GGA": {"k_mesh": "6×6×6, shifted off Γ", "spin": "It was started with a moment, and the array's moments are all parallel. An edge's level is the two spins' mean.", "outcome": "Each dopant gives 1 free hole to the host's valence band, or 1.1×10²¹ cm⁻³.", "moment_bohr_magnetons": {"in_the_dopant's_sphere": 0.02, "in_its_neighbours'": 0.1}, "undoped_gap_eV": 0.81, "gap_change_eV": -0.063, "conduction_edge": {"shift_eV": 0.094, "weight_kept_percent": 95, "on_the_dopant_percent": 1.0, "minority_spin_over_majority_eV": 0.006}, "valence_edge": {"shift_eV": 0.157, "weight_kept_percent": 95, "on_the_dopant_percent": 2.6, "minority_spin_over_majority_eV": 0.054}, "free_holes": {"with_the_dopant": {"fermi_level_below_the_valence_edge_eV": 0.359, "fermi_level_below_the_conduction_edge_eV": 1.106, "optical_mass_in_electron_masses": 0.7, "unscreened_plasma_energy_eV": 1.45}, "undoped_in_a_uniform_background": {"gap_change_eV": 0.034, "fermi_level_below_the_valence_edge_eV": 0.462, "absorption_edge's_rise_eV": 0.908, "optical_mass_in_electron_masses": 0.674, "unscreened_plasma_energy_eV": 1.47}, "undoped_with_rigid_bands": {"fermi_level_below_the_valence_edge_eV": 0.465, "absorption_edge's_rise_eV": 0.878, "optical_mass_in_electron_masses": 0.667, "optical_mass_by_axis": {"across c": 1.35, "along c": 0.332}, "unscreened_plasma_energy_eV": 1.48, "states_at_the_fermi_level_per_eV_cm3": 4.1e+21}, "rigid_bands'_change_with_spin_orbit_coupling": {"fermi_level's_depth_eV": 0.014, "optical_mass_percent": 1}}, "band_at_the_fermi_surface": {"slope_over_the_undoped_band's": 0.96, "at_each_pair_of_k_points": [0.93, 0.93, 0.95, 1.01], "with_only_the_seven_nearest_put_down_to_the_array": 0.95, "with_the_array's_own_slowing": 0.63, "weight_kept_percent": 68, "on_the_dopant_percent": 7.3, "mostly_in_its_shell": "p", "on_the_replaced_atom_when_undoped_percent": 1.9}, "scattering_potential_for_holes_eV_ang3": 170.0, "notes": ["The mass with the dopant is rough, and may change much with the cell, since the band keeps only 62% of its weight at the sampled k-points."]}, "TASK, a meta-GGA made for band gaps": {"k_mesh": "6×6×6, shifted off Γ", "spin": "It was started with a moment, and the array's moments are all parallel. An edge's level is the two spins' mean.", "outcome": "Each dopant gives 1 free hole to the host's valence band, or 1.1×10²¹ cm⁻³.", "moment_bohr_magnetons": {"in_the_dopant's_sphere": 0.02, "in_its_neighbours'": 0.11}, "undoped_gap_eV": 1.485, "gap_change_eV": -0.092, "conduction_edge": {"shift_eV": 0.087, "weight_kept_percent": 93, "on_the_dopant_percent": 0.8, "minority_spin_over_majority_eV": 0.007}, "valence_edge": {"shift_eV": 0.179, "weight_kept_percent": 93, "on_the_dopant_percent": 3.1, "minority_spin_over_majority_eV": 0.069}, "free_holes": {"with_the_dopant": {"fermi_level_below_the_valence_edge_eV": 0.357, "fermi_level_below_the_conduction_edge_eV": 1.75, "optical_mass_in_electron_masses": 0.705, "unscreened_plasma_energy_eV": 1.44}, "undoped_in_a_uniform_background": {"gap_change_eV": 0.036, "fermi_level_below_the_valence_edge_eV": 0.481, "absorption_edge's_rise_eV": 0.912, "optical_mass_in_electron_masses": 0.698, "unscreened_plasma_energy_eV": 1.45}, "undoped_with_rigid_bands": {"fermi_level_below_the_valence_edge_eV": 0.483, "absorption_edge's_rise_eV": 0.879, "optical_mass_in_electron_masses": 0.693, "optical_mass_by_axis": {"across c": 1.32, "along c": 0.355}, "unscreened_plasma_energy_eV": 1.45, "states_at_the_fermi_level_per_eV_cm3": 3.9e+21}}, "band_at_the_fermi_surface": {"slope_over_the_undoped_band's": 0.99, "at_each_pair_of_k_points": [0.98, 0.98, 1.01, 1.0], "with_only_the_seven_nearest_put_down_to_the_array": 0.98, "weight_kept_percent": 64, "on_the_dopant_percent": 8.1, "mostly_in_its_shell": "p", "on_the_replaced_atom_when_undoped_percent": 1.8}, "scattering_potential_for_holes_eV_ang3": 200.0, "notes": ["The mass with the dopant is rough, and may change much with the cell, since the band keeps only 58% of its weight at the sampled k-points."]}, "LAK, a meta-GGA made for gaps and bonding": {"k_mesh": "6×6×6, shifted off Γ", "spin": "It was started with a moment, and the array's moments are all parallel. An edge's level is the two spins' mean.", "outcome": "Each dopant gives 1 free hole to the host's valence band, or 1.1×10²¹ cm⁻³.", "moment_bohr_magnetons": {"cell": 0.7, "in_the_dopant's_sphere": 0.04, "in_its_neighbours'": 0.21}, "undoped_gap_eV": 1.149, "gap_change_eV": -0.066, "conduction_edge": {"shift_eV": 0.091, "weight_kept_percent": 95, "on_the_dopant_percent": 1.0, "minority_spin_over_majority_eV": 0.015}, "valence_edge": {"shift_eV": 0.157, "weight_kept_percent": 93, "on_the_dopant_percent": 2.7, "minority_spin_over_majority_eV": 0.15}, "free_holes": {"undoped_in_a_uniform_background": {"gap_change_eV": 0.022, "fermi_level_below_the_valence_edge_eV": 0.461, "absorption_edge's_rise_eV": 0.883, "optical_mass_in_electron_masses": 0.679, "unscreened_plasma_energy_eV": 1.47}, "undoped_with_rigid_bands": {"fermi_level_below_the_valence_edge_eV": 0.462, "absorption_edge's_rise_eV": 0.862, "optical_mass_in_electron_masses": 0.676, "optical_mass_by_axis": {"across c": 1.38, "along c": 0.334}, "unscreened_plasma_energy_eV": 1.47, "states_at_the_fermi_level_per_eV_cm3": 4.1e+21}}, "notes": ["We couldn't follow the unfolded band at the sampled k-points, where the dopant mixes strongly with it or another band crosses it, so it's given no Fermi level or mass."]}}, "run_times": ["PBEsol relaxation of a doped cell in VASP, 12 runs (64 atoms): 318 to 672 s each on 8 vCPUs (AMD EPYC, Intel Xeon).", "r²SCAN+rVV10 relaxation of a doped cell in VASP, 4 runs (32 to 64 atoms): 764 to 5,403 s each on 32 vCPUs (AMD EPYC, Intel Xeon).", "r²SCAN+rVV10 relaxation of a doped cell in VASP, 2 runs (32 atoms): 627 to 687 s each on 16 vCPUs (AMD EPYC).", "r²SCAN bands of the doped cell in VASP, 2 runs (32 atoms): 583 to 2,893 s each on 32 vCPUs (AMD EPYC).", "r²SCAN+rVV10 stress of the doped cell in VASP (32 atoms): 1,009 s on 32 vCPUs (AMD EPYC).", "r²SCAN+rVV10 stress of the undoped cell in VASP (32 atoms): 882 s on 32 vCPUs (AMD EPYC).", "r²SCAN bands of the undoped cell in VASP (32 atoms): 695 s on 32 vCPUs (Intel Xeon).", "r²SCAN bands of the undoped cell with carriers in a uniform background in VASP (32 atoms): 945 s on 32 vCPUs (AMD EPYC).", "TASK bands of the doped cell in VASP (32 atoms): 1,115 s on 32 vCPUs (Intel Xeon).", "TASK bands of the undoped cell in VASP (32 atoms): 623 s on 32 vCPUs (AMD EPYC).", "TASK bands of the undoped cell with carriers in a uniform background in VASP (32 atoms): 657 s on 32 vCPUs (AMD EPYC).", "LAK bands of the doped cell in VASP (32 atoms): 1,341 s on 32 vCPUs (AMD EPYC).", "LAK bands of the undoped cell in VASP (32 atoms): 558 s on 32 vCPUs (AMD EPYC).", "LAK bands of the undoped cell with carriers in a uniform background in VASP (32 atoms): 474 s on 32 vCPUs (AMD EPYC).", "HSE06 bands of the doped cell in VASP (32 atoms): 19,548 s on 32 vCPUs (AMD EPYC).", "HSE06 bands of the undoped cell in VASP (32 atoms): 9,069 s on 32 vCPUs (AMD EPYC).", "HSE06 bands of the undoped cell with carriers in a uniform background in VASP (32 atoms): 6,902 s on 32 vCPUs (AMD EPYC)."]}